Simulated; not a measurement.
{"formula": "TlBiMn2Cl8", "space_group": "P-1", "property": "band gap", "method": {"name": "HSE06, without phonons or spin–orbit coupling, but for the values that name the coupling", "program": "dft", "known_error": "In our tests on 44 magnetic insulators of 3d metals, HSE06 missed the measured gap, mostly an edge of absorption, by 0.7 eV on average, and was usually too wide."}, "notes": ["Whether the gap is direct is judged in the zone of the magnetic cell, which is twice as large as the crystal's primitive cell and folds its bands.", "Excitations within a partly filled d shell can absorb light far below this gap.", "That is with the moments along c, and is only an estimate, since a magnet's band edges may be other states in the two methods.", "The remaining notes are on the crystal's structure and ground state.", "r²SCAN+U+rVV10 can choose the wrong magnetic order, or give one to a crystal that really has none."], "structure": {"cell": {"a": 6.273, "b": 6.317, "c": 8.729, "alpha": 77.55, "beta": 80.75, "gamma": 82.58}, "sites": [["Tl", "1a", 0, 0, 0], ["Bi", "1b", 0, 0, 0.5], ["Mn", "2i", 0.4745, 0.4556, 0.2202], ["Cl", "2i", 0.1476, 0.688, 0.7425], ["Cl", "2i", 0.2305, 0.7749, 0.2872], ["Cl", "2i", 0.3287, 0.2473, 0.482], ["Cl", "2i", 0.3828, 0.2741, 0.0253]], "relaxed_in": "r²SCAN+U+rVV10 (U = 1.7 eV on Mn)", "starting_structure": "a calculated one from the Alexandria database"}, "values": {"band_gap_eV": 3.97, "gap_type": "indirect", "least_direct_gap_eV": 4.04, "band_gap_with_spin_orbit_eV": 3.09, "sizes_of_the_largest_moments_within_atomic_spheres_μB": {"Mn": 4.42}}, "ground_state": {"method": "r²SCAN+U+rVV10", "program": "dft", "energy_above_hull_meV_per_atom": 83, "band_gap_eV": 3.34, "band_gap_with_spin_orbit_eV": 2.47, "magnetic_order": "antiferromagnetic"}, "notes_on_the_results": {"notes": ["The gap with spin–orbit coupling is HSE06's, less the 0.88 eV that the coupling takes from the gap in r²SCAN+U+rVV10 on this structure."]}, "run_times": {"this_property": ["HSE06 single point with band energies (24 atoms, 8 k-points, bands at 7 k-points, spin-polarised): 78 s on 32 vCPUs (Intel Xeon)."]}}